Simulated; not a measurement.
{"material": "amorphous Zn₄₂Sn₃₇In₂₁ oxide", "family": "amorphous oxide semiconductors", "design": {"base": "Zn", "second": "Sn", "second_percent": 37, "third": "In", "third_percent": 21, "fourth": null, "fourth_percent": 0}, "nominal_atomic_percent": {"In": 8.48, "O": 59.6, "Sn": 14.95, "Zn": 16.97}, "method": "One cell of this glass, which learned potentials quenched from the melt and DFT then relaxed. One cell's values scatter about the glass's. Springs kept the hot anions from pairing. So fast a quench leaves more disorder than a real glass has, and the composition may really crystallise or unmix. VASP then calculated the cells in r²SCAN+rVV10 at one k-point, without spin. A cell counts as relaxed if no force is over 0.15 eV/Å. A learned potential proposes how the ions follow a strain or a field, and directions in which it slides are pinned. That can leave one cell's modulus a fifth too high. The moduli are Voigt's averages, an upper bound. Neighbours are counted within 1.32 times the cation's usual distance to its three nearest anions, and their means are over the cations. The mean bond length averages each kind of bond's median. The formation energy is from the elements' crystals and molecules, whose runs had their own cutoff and k-meshes, with no correction. The electrons' responses are plain r²SCAN's. ε∞ is from our DFT code, by perturbation theory on a 3×3×3 mesh, with the cells as VASP had relaxed them. The ions' part of κ is VASP's, with Born charges from a finite field at one k-point. The spectrum is VASP's, of independent electrons on a 3×3×3 mesh, with the empty bands raised by HSE06's shift. Tauc's line is fitted where α is 30,000 to 200,000 per cm, and no gap is given where it ends well below the cells' lowest transitions. The index is at 633 nm, from our DFT code's ε∞, with that spectrum's dispersion.", "check_against_measurements": {"summary": "Against measurements on dense films and bulk glasses of oxides and oxynitrides, this method's mean error, and its root-mean-square error in a change, were: density 1% low and 5% (45 cases); Young's modulus 18% low and 21% (29 cases); index 1% high and 3% (34 cases); dielectric constant κ 3% low and 37% (76 cases); Tauc gap 13% low and 23% (31 cases, and 1 with no value). Over amorphous materials of all sorts, they were 1% high and 2% for 50 bond lengths, and 1% high and 13% for 53 coordination numbers. No formation energy or thermal conductivity was compared. Those cases had ε∞ from VASP's finite field at one k-point, so the index and κ with our DFT code's ε∞ haven't been compared with measurements.", "properties": {"density": {"bar": "met", "least_change_taken_as_resolved": "12%"}, "Young's modulus": {"bar": "missed, with an error in a change of 21% (23% among films), against a bar of 11% and 64% for predicting no change", "least_change_taken_as_resolved": "26%"}, "refractive index": {"bar": "missed, with an error in a change of 4.1% among films, against a bar of 3.5% and 19% for predicting no change", "least_change_taken_as_resolved": "7%"}, "dielectric constant κ": {"bar": "missed, with an error in a change of 37% (45% among films), against a bar of 15% and 90% for predicting no change", "least_change_taken_as_resolved": "57%"}, "mean bond length": {"bar": "missed, with an error in a change of 2.7% among films, against a bar of 2% and 22% for predicting no change", "least_change_taken_as_resolved": "4%"}, "mean coordination number": {"bar": "missed, with an error in a change of 13% (15% among films), against a bar of 10% and 69% for predicting no change", "least_change_taken_as_resolved": "17%"}}}, "atoms_in_the_cell": {"In": 8, "O": 59, "Sn": 15, "Zn": 17}, "density_g_per_cm3": 6.48, "youngs_modulus_gpa": 118.107, "mean_coordination": 5.375, "mean_bond_length_angstrom": 2.08, "formation_energy_ev_per_atom": -1.713, "static_dielectric_constant": 16.045, "refractive_index": 2.178, "bulk_modulus_gpa": 125.852, "shear_modulus_gpa": 43.952, "electronic_dielectric_constant": 4.418, "hse06_gap_between_levels_at_gamma_ev": 2.05, "failures": [], "structure_from_the_learned_potential": {"cubic_cell_side_angstrom": 10.701, "positions_angstrom": {"In": [[7.751, 1.308, 0.318], [3.478, 10.553, 6.087], [0.494, 1.092, 6.223], [7.514, 6.587, 7.384], [2.097, 9.714, 3.313], [7.091, 1.364, 5.367], [2.797, 7.933, 0.275], [5.288, 0.016, 2.682]], "O": [[6.473, 6.813, 0.23], [1.454, 0.977, 10.541], [9.491, 0.431, 10.214], [2.009, 3.634, 8.514], [3.475, 5.968, 10.377], [9.232, 8.717, 0.973], [10.187, 1.84, 7.874], [2.35, 1.067, 7.539], [4.95, 3.634, 9.06], [9.349, 5.826, 0.954], [5.389, 4.502, 0.927], [2.387, 2.795, 3.344], [4.168, 9.654, 4.211], [8.443, 7.699, 8.966], [9.858, 5.343, 3.906], [7.705, 10.658, 7.02], [7.382, 1.906, 9.023], [10.055, 3.737, 9.756], [9.247, 8.321, 4.006], [1.717, 5.38, 4.952], [2.273, 6.495, 7.644], [6.833, 10.175, 9.866], [0.487, 6.692, 9.534], [3.265, 0.161, 1.918], [1.65, 7.933, 4.216], [5.486, 6.568, 8.16], [5.072, 9.491, 7.144], [6.783, 10.328, 4.219], [1.559, 5.48, 1.952], [7.381, 8.1, 5.934], [5.117, 1.425, 6.693], [4.38, 1.058, 9.275], [3.05, 3.162, 0.7], [10.098, 4.493, 7.029], [4.447, 7.253, 5.629], [7.905, 2.897, 6.504], [1.901, 0.411, 4.88], [3.858, 8.757, 9.47], [0.554, 0.255, 2.347], [3.364, 3.673, 6.268], [0.158, 2.794, 2.03], [7.697, 5.462, 5.691], [1.218, 8.517, 1.481], [5.881, 1.511, 1.316], [2.396, 8.999, 7.103], [10.678, 2.731, 4.809], [7.652, 5.001, 8.927], [6.506, 9.099, 1.716], [10.401, 9.855, 7.257], [9.507, 0.336, 4.972], [7.911, 3.385, 1.109], [8.172, 2.717, 3.906], [5.466, 2.188, 3.96], [3.762, 7.163, 2.197], [10.136, 7.442, 6.503], [8.533, 0.578, 2.145], [6.799, 6.204, 2.995], [4.127, 4.969, 3.506], [1.169, 9.253, 9.599]], "Sn": [[8.741, 3.309, 8.274], [3.899, 3.233, 4.473], [9.08, 4.07, 5.293], [5.636, 5.359, 9.753], [3.939, 7.752, 7.616], [0.088, 10.008, 0.48], [3.699, 2.576, 7.916], [3.466, 4.998, 1.511], [9.804, 1.538, 3.319], [9.049, 9.221, 5.847], [3.156, 6.647, 4.263], [6.056, 0.327, 8.235], [7.534, 8.492, 10.592], [1.987, 1.744, 1.651], [0.744, 8.073, 7.937]], "Zn": [[9.145, 0.228, 8.367], [0.124, 6.862, 1.504], [4.801, 2.472, 0.038], [5.742, 8.88, 5.255], [6.702, 2.914, 2.552], [1.399, 4.7, 6.765], [0.722, 2.351, 9.332], [7.522, 5.315, 1.519], [9.786, 3.912, 0.94], [2.719, 10.51, 9.186], [0.868, 4.255, 3.451], [5.671, 7.387, 2.105], [9.379, 6.014, 9.696], [0.124, 6.83, 4.762], [8.007, 6.762, 4.287], [1.901, 5.382, 9.3], [8.218, 9.458, 2.786]]}}, "structure_relaxed_by_dft": {"cubic_cell_side_angstrom": 10.681, "positions_angstrom": {"In": [[7.727, 1.301, 0.32], [3.465, 10.532, 6.068], [0.491, 1.096, 6.221], [7.512, 6.574, 7.368], [2.092, 9.691, 3.3], [7.075, 1.359, 5.348], [2.807, 7.916, 0.281], [5.282, 0.011, 2.671]], "O": [[6.457, 6.8, 0.235], [1.451, 0.977, 10.524], [9.462, 0.426, 10.206], [2.005, 3.622, 8.5], [3.487, 5.954, 10.359], [9.234, 8.688, 0.974], [10.163, 1.838, 7.875], [2.341, 1.066, 7.519], [4.94, 3.634, 9.03], [9.327, 5.826, 0.958], [5.389, 4.474, 0.932], [2.403, 2.79, 3.332], [4.156, 9.631, 4.196], [8.454, 7.685, 8.945], [9.822, 5.344, 3.888], [7.692, 10.632, 7.009], [7.352, 1.899, 9.004], [10.036, 3.759, 9.738], [9.249, 8.311, 4.003], [1.703, 5.377, 4.943], [2.27, 6.473, 7.633], [6.815, 10.14, 9.844], [0.503, 6.684, 9.542], [3.265, 0.158, 1.904], [1.642, 7.924, 4.216], [5.487, 6.574, 8.151], [5.061, 9.473, 7.127], [6.773, 10.304, 4.209], [1.557, 5.473, 1.949], [7.363, 8.084, 5.924], [5.108, 1.428, 6.667], [4.369, 1.055, 9.249], [3.039, 3.157, 0.69], [10.06, 4.499, 7.021], [4.441, 7.232, 5.62], [7.889, 2.88, 6.489], [1.886, 0.416, 4.86], [3.847, 8.744, 9.45], [0.547, 0.258, 2.348], [3.355, 3.672, 6.255], [0.165, 2.793, 2.032], [7.655, 5.442, 5.674], [1.237, 8.512, 1.481], [5.862, 1.497, 1.304], [2.382, 8.976, 7.08], [10.662, 2.742, 4.812], [7.626, 4.987, 8.912], [6.509, 9.085, 1.709], [10.384, 9.839, 7.24], [9.486, 0.344, 4.965], [7.894, 3.377, 1.086], [8.157, 2.728, 3.886], [5.461, 2.167, 3.94], [3.754, 7.156, 2.2], [10.1, 7.422, 6.504], [8.513, 0.58, 2.145], [6.773, 6.178, 3.002], [4.121, 4.954, 3.505], [1.147, 9.248, 9.572]], "Sn": [[8.716, 3.3, 8.263], [3.909, 3.22, 4.471], [9.051, 4.067, 5.28], [5.627, 5.35, 9.732], [3.93, 7.735, 7.598], [0.093, 9.991, 0.483], [3.692, 2.572, 7.896], [3.465, 4.98, 1.511], [9.787, 1.54, 3.318], [9.019, 9.212, 5.842], [3.147, 6.635, 4.253], [6.041, 0.316, 8.214], [7.538, 8.467, 10.572], [1.988, 1.739, 1.65], [0.735, 8.052, 7.929]], "Zn": [[9.127, 0.219, 8.361], [0.127, 6.863, 1.5], [4.793, 2.469, 0.029], [5.729, 8.846, 5.227], [6.681, 2.916, 2.532], [1.385, 4.691, 6.758], [0.72, 2.353, 9.327], [7.504, 5.31, 1.512], [9.773, 3.916, 0.953], [2.703, 10.492, 9.168], [0.867, 4.246, 3.452], [5.664, 7.382, 2.111], [9.381, 5.967, 9.675], [0.117, 6.827, 4.757], [8.012, 6.738, 4.266], [1.903, 5.362, 9.295], [8.211, 9.44, 2.784]]}}, "run_times": ["r²SCAN response to a field in our DFT code, 4 runs (99 to 104 atoms): 26 to 31 s each on one H100."]}